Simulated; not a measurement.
{"formula": "PdGa6Ge2", "space_group": "P-62m", "property": "relaxed structure and formation energy", "method": {"name": "r²SCAN", "program": "dft", "known_error": "On alloys and other crystals with few anions or none in our tests, it missed measured formation enthalpies by 0.05 eV per atom and volumes by 1.5% on average. Its competing phases and elements may have used any of our builds. Put on one zero, their energies agreed within 0.13 meV per atom in nine of ten, but about one magnetic run in fifty ended in another state."}, "notes": ["A learned potential took the relaxation's first steps, and DFT finished it. No distortion of lower symmetry was looked for, except any that an order of spins or orbitals brings, so the crystal may be unstable against one.", "The hull is built from a list of measured and predicted phases of these elements, in the same method. Most of those were relaxed by a learned potential and then loosely by DFT, which in a few left the potential's cell as it was.", "In our tests the cohesive energies of 22 transition metals missed by 0.4 eV per atom on average, and a compound carries its elements' errors in proportion.", "The states at the Fermi level are averaged over about 0.1 eV.", "A label such as Ga1 counts that element's sites, in the structure's order.", "The formation energy is relative to fcc Pd (ferromagnetic in r²SCAN, unlike the real metal; the moments lower that metal by about 10 meV per Pd atom), α-Ga and diamond Ge.", "Our list of phases has no other structure of this formula, so none was compared."], "values": {"formation_energy_eV_per_atom": -0.008, "energy_above_hull_meV_per_atom": 147, "cohesive_energy_eV_per_atom": 3.22, "band_gap_eV": 0.0, "states_at_fermi_level_per_eV_per_atom": 0.37, "unenhanced_sommerfeld_coefficient_mJ_per_K2_per_mol_of_atoms": 0.88, "density_g_per_cm3": 6.98, "volume_Å3_per_atom": 17.72, "magnetic_order": "none", "dimensions_of_bonding": 3, "is_polar": false, "nearest_neighbours_Å": {"Ga–Ge": 2.59, "Pd–Ga": 2.62}, "neighbours": {"Pd": "9 Ga (3 at 2.62 and 6 at 2.63 Å) [tricapped trigonal prism]", "Ga1": "1 Pd at 2.62 Å, 4 Ge at 2.90 Å and 6 Ga (4 at 3.03 and 2 at 3.16 Å)", "Ga2": "2 Ge at 2.59 Å, 2 Pd at 2.63 Å and 8 Ga (6 at 3.03 and 2 at 3.16 Å)", "Ge": "9 Ga (3 at 2.59 and 6 at 2.90 Å)"}, "shortest_distances_of_other_pairs_Å": {"Pd–Pd": 3.93, "Ge–Ge": 3.93}, "lowest_mixture_of_other_formulas": [{"formula": "Ga", "share_of_atoms": 0.407}, {"formula": "Pd3Ga7", "space_group": "Im-3m", "share_of_atoms": 0.37, "formation_energy_eV_per_atom": -0.418, "structure_is_from": "the Materials Project"}, {"formula": "Ge", "share_of_atoms": 0.222}], "energy_above_that_mixture_meV_per_atom": 147}, "structure": {"cell": {"a": 6.85, "c": 3.925}, "sites": [["Pd", "1a", 0, 0, 0], ["Ga", "3f", 0.383, 0, 0], ["Ga", "3g", 0.7446, 0, 0.5], ["Ge", "2d", "1/3", "2/3", 0.5]], "relaxed_in": "r²SCAN", "before_relaxation": {"source": "a calculated one from the Open Quantum Materials Database", "space_group": "P-62m", "cell": {"a": 7.038, "c": 3.841}, "sites": [["Pd", "1a", 0, 0, 0], ["Ga", "3f", 0.3846, 0, 0], ["Ga", "3g", 0.7416, 0, 0.5], ["Ge", "2d", "1/3", "2/3", 0.5]]}}, "notes_on_the_results": {"notes": ["No moments survive from a start with parallel spins."]}, "run_times": {"relaxation_and_ground_state": ["The learned potential PET-MAD, first guess at the structure, which DFT may not use (9 atoms): 13 s on 4 vCPUs (Intel Xeon).", "r²SCAN single point, 4 runs (9 atoms): from 7 s (225 k-points, light settings) to 13 s (637 k-points) on 4 vCPUs (AMD EPYC), summing to 43 s.", "r²SCAN relaxation (9 atoms, 360 k-points, 6 steps): 22 s on 4 vCPUs (AMD EPYC).", "r²SCAN relaxation (9 atoms, 637 k-points, 6 steps): 12 s on 16 vCPUs (AMD EPYC).", "r²SCAN single point with band energies (9 atoms, 360 k-points, bands at 144 k-points): 12 s on 16 vCPUs (AMD EPYC).", "Together these used 12 vCPU-minutes."]}}